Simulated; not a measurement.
{"formula": "TlAuCl3", "space_group": "C2/m", "property": "effective masses", "method": {"name": "r²SCAN+rVV10 without spin–orbit coupling or phonons, as the bare bands' conductivity masses, averaged over each edge's carriers at 300 K", "program": "The DFT code and BoltzTraP2 26.3.1"}, "notes": ["A carrier's mass is the harmonic mean over directions.", "The distance to the next band is the least at one k-point, among the states within 0.1 eV of the edge.", "Spin–orbit coupling on its heavy atoms can change the masses markedly.", "Values are capped at 50 mₑ. A heavier mass is only rough, and the interpolation's noise can make it far too light.", "Coordinates of k are in the reciprocal axes of the conventional cell."], "caution": "Some of these results are doubtful; see the notes after them.", "structure": {"cell": {"a": 11.693, "b": 6.636, "c": 7.014, "beta": 92.12}, "sites": [["Tl", "4i", 0.3484, 0, 0.2749], ["Au", "2a", 0, 0, 0], ["Au", "2c", 0, 0, 0.5], ["Cl", "4i", 0.1831, 0, 0.6248], ["Cl", "8j", 0.1196, 0.2455, 0.1259]], "relaxed_in": "r²SCAN+rVV10", "starting_structure": "a calculated one from the Alexandria database"}, "values": {"electron_mass_mₑ": 1.4, "electron_masses_by_direction_mₑ": {"along b": 0.68, "along [101]": 1.4, "at 29° from [10−1]": "over 50"}, "electron_density_of_states_mass_mₑ": 4.1, "effective_density_of_conduction_states_at_300_K_per_cm3": 2.1e+20, "conduction_bottom_at": "zone-boundary point k = (0.5, 0.5, 0)", "distance_to_the_next_conduction_band_eV": 2.61, "hole_mass_mₑ": 1.2, "hole_masses_by_direction_mₑ": {"at 21° from [10−1]": 0.57, "along b": 2.2, "at 7° from [101]": 3.2}, "hole_density_of_states_mass_mₑ": 1.5, "effective_density_of_valence_states_at_300_K_per_cm3": 4.8e+19, "valence_top_at": "zone-boundary point k = (1, 0, 0)", "distance_to_the_next_valence_band_eV": 0.35}, "ground_state": {"method": "r²SCAN+rVV10", "program": "dft", "energy_above_hull_meV_per_atom": 25, "magnetic_order": "none"}, "notes_on_the_results": {"notes": ["Electrons, whose edge lies at the zone-boundary point k = (0.5, 0.5, 0): 0.68 mₑ along b, 1.45 along [101] and 100 at 29° from [10−1], with a harmonic mean of 1.39. Their density-of-states mass, with all bands and valleys, is 4.13 mₑ. At the edge's own wavevector, the next band lies 3.12 eV higher. Among the states within 0.1 eV of the edge, that vertical distance falls to about 2.61 eV.", "The gap of these bands, 0.93 eV, is well under HSE06's with spin–orbit coupling, 1.68, so their edges may be other states than the real ones, or have other shapes.", "The remaining notes are on the crystal's structure and ground state.", "The crystal's relaxation began in space group P-1 with 10 atoms in the primitive cell, and ended within 0.03 Å of the higher symmetry of space group C2/m.", "Another structure of this formula, one built by analogy with a form of KAuCl₃, in space group P2_1/c, lies 18 meV per atom below the crystal.", "In our tests on compounds of Rh, Ir, Pd, Pt or Au with oxygen or a halogen, so narrow a gap in r²SCAN+rVV10 was typically 45 to 65% narrower than HSE06's, which may itself be too wide."], "on_the_method": {"known_error": "These bands' gap is far from HSE06's, which our tests don't cover, and a light band's mass can then be off by a factor of two or more."}}, "run_times": {"this_property": ["r²SCAN+rVV10 single point with band energies, 5 runs (10 atoms, 48 k-points): from 11 s (bands at 272 k-points) to 18 s (bands at 303 k-points) on 16 vCPUs, summing to 70 s.", "BoltzTraP2, band interpolation and Boltzmann transport (10 atoms, 4 bands, 645 irreducible k-points): 9 s on 4 vCPUs (Intel Xeon).", "Together these used 19 vCPU-minutes."]}}